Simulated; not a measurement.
{"formula": "C16H26O2S2", "space_group": "P-1", "property": "refractive index and optical absorption", "method": {"name": "r²SCAN+rVV10 by independent particles, moved to HSE06's gap, without excitons, local fields, phonons or spin–orbit coupling", "program": "dft", "known_error": "In our tests on three crystals of molecules or rare-gas atoms the refractive index was 6 to 9% too high, partly because their relaxed cells are denser than the measured ones."}, "notes": ["Local fields, which are strong in a molecule or a molecular ion, would lower the index most along its bonds, and can halve the birefringence, though they hardly changed a carbonate's.", "The onsets rest on HSE06's gap, which is too narrow in such crystals, and leave out excitons, which lower a real edge and so take back much of that error, or reverse it. In our two tests, that gap lay 0.3 and 0.4 eV above the measured edge of absorption.", "Coordinates of k are in the reciprocal axes of the conventional cell.", "The remaining notes are on the crystal's structure and ground state.", "In a crystal of molecules, the gap in r²SCAN+rVV10 was typically 35 to 45% narrower than by G₀W₀ in our tests."], "structure": {"cell": {"a": 5.767, "b": 6.419, "c": 10.821, "alpha": 82.47, "beta": 90.68, "gamma": 85.21}, "sites": [["C", "2i", 0.0271, 0.2799, 0.1501], ["C", "2i", 0.0173, 0.2991, 0.5701], ["C", "2i", 0.0337, 0.0851, 0.6443], ["C", "2i", 0.18, 0.5613, 0.4226], ["C", "2i", 0.197, 0.3626, 0.4922], ["C", "2i", 0.2189, 0.788, 0.843], ["C", "2i", 0.3299, 0.7666, 0.9732], ["C", "2i", 0.3668, 0.667, 0.7566], ["H", "2i", 0.0205, 0.4406, 0.1013], ["H", "2i", 0.1381, 0.9579, 0.3258], ["H", "2i", 0.1026, 0.2832, 0.2424], ["H", "2i", 0.1416, 0.1786, 0.0991], ["H", "2i", 0.1182, 0.9652, 0.5931], ["H", "2i", 0.2256, 0.8555, 0.0354], ["H", "2i", 0.2771, 0.6606, 0.6679], ["H", "2i", 0.3209, 0.611, 0.363], ["H", "2i", 0.3513, 0.2553, 0.4869], ["H", "2i", 0.3423, 0.6011, 1.0137], ["H", "2i", 0.4064, 0.504, 0.7999], ["H", "2i", 0.5047, 0.8198, 0.9711], ["H", "2i", 0.5301, 0.7381, 0.7383], ["O", "2i", 0.4519, 0.1202, 0.748], ["S", "2i", 0.2098, 0.0774, 0.7874]], "relaxed_in": "r²SCAN+rVV10", "starting_structure": "a measured one from the Crystallography Open Database"}, "values": {"refractive_index_at_long_wavelengths": 1.72, "electronic_permittivity": 2.95, "refractive_index_at_589_nm": 1.75, "refractive_index_at_589_nm_by_polarisation": {"at 34° from c": 1.63, "at 14° from a": 1.75, "at 38° from b": 1.86}, "birefringence_at_long_wavelengths": 0.197, "birefringence_at_589_nm": 0.226, "abbe_number": 31, "onset_of_direct_absorption_at_1_per_μm_eV": 4.66, "onset_above_band_gap_eV": 0.02, "onset_of_direct_absorption_at_10_per_μm_eV": 4.85, "direct_absorption_at_589_nm_per_μm": 0, "efficiency_of_an_ideal_solar_cell_0.5_μm_thick_by_direct_absorption_percent": 0.0}, "ground_state": {"method": "r²SCAN+rVV10", "program": "dft", "energy_above_hull_meV_per_atom": 118, "magnetic_order": "none"}, "notes_on_the_results": {"notes": ["Every transition is moved up by 0.89 eV, which makes the least direct gap 4.66 eV, as in HSE06. That is also its band gap, to within 0.02 eV.", "The transition across r²SCAN+rVV10's least direct gap, at the zone-boundary point k = (0.5, 0, −0.5), is weak: its Kane energy 2|p|²/m is 0.63 eV, as a mean over polarisations. The first transition at that point whose mean Kane energy is 1 eV or more lies 0.66 eV higher.", "Some polarisation reaches 1 per μm at 4.66 eV, and at 4.85 eV all of them do, a spread of 0.19 eV. The first polarisation lies at 40° from b and the last at 39° from b, 79° apart.", "Up to 12 eV, the mean ε₂, smoothed by 0.1 eV, has peaks of 1.2 at 5.0 eV, 2.8 at 5.6 eV, 2.8 at 6.2 eV and 1.2 at 7.7 eV.", "The remaining notes are on the crystal's structure and ground state.", "Its volume ends 8% smaller than in the measured structure from which it began. The calculation leaves out thermal and zero-point expansion."]}, "run_times": {"this_property": ["HSE06 single point with band energies (46 atoms, 18 k-points, bands at 7 k-points): 16 s on 16 vCPUs (AMD EPYC).", "r²SCAN+rVV10 single point with independent-particle optics (46 atoms, 48 k-points, 24-point k-mesh for the optics, 160 bands, k·p interpolation between the k-points): 15 s on 16 vCPUs (AMD EPYC).", "r²SCAN+rVV10 single point with independent-particle optics (46 atoms, 48 k-points, 1 k-point for the optics, 67 empty bands): 13 s on 16 vCPUs (AMD EPYC).", "Together these used 12 vCPU-minutes."]}}